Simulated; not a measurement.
{"formula": "HfIrSb", "space_group": "F-43m", "property": "Raman spectrum", "method": {"name": "harmonic modes at Γ, from force constants, Born charges and Raman tensors by perturbation theory in r²SCAN, with Placzek's formula for a powder's areas at 532 nm and 300 K, off resonance", "program": "The DFT code, with our own scripts for the modes, their symmetries and their areas", "known_error": "In our tests on 40 insulators, half of 110 measured Raman lines were met within 1.4%, and nine in ten within 7%; the line of largest area was the one that is measured strongest in 8 of 10 crystals (whose spectra we took from memory), and no efficiency was set against a measured one."}, "notes": ["Strongest means of largest area. Widths aren't calculated, and a narrow line may stand taller.", "Only a few kinds of bond are examined in naming a mode's motion, so it may also stretch others.", "Stability away from Γ wasn't calculated.", "The values leave out spin–orbit coupling.", "The remaining notes are on the crystal's structure and ground state.", "The gap in r²SCAN is typically 20 to 30% too narrow, by our tests.", "With spin–orbit coupling a gap in r²SCAN is usually too narrow, so it needn't be nearer the real one than the gap without."], "caution": "Some of these results are doubtful; see the notes after them.", "structure": {"cell": {"a": 6.299}, "sites": [["Hf", "4a", 0, 0, 0], ["Ir", "4c", 0.25, 0.25, 0.25], ["Sb", "4b", 0.5, 0.5, 0.5]], "relaxed_in": "r²SCAN", "starting_structure": "a calculated one from the Open Quantum Materials Database"}, "values": {"lines_allowed_by_symmetry": 2, "strongest_line_cm-1": 163, "strongest_line_percent_of_area": 53, "strongest_line_efficiency_1e-9_per_cm_per_sr": 3000, "total_efficiency_1e-9_per_cm_per_sr": 5600, "lines": [{"frequency_cm-1": 163, "symmetry": "T2", "area_percent_of_strongest": 100, "kinetic_energy_and_motion": "Hf 64%, Ir 19%, Sb 18%"}, {"frequency_cm-1": 175, "symmetry": "T2", "area_percent_of_strongest": 89, "kinetic_energy_and_motion": "Sb 57%, Ir 42%; stretches Ir–Sb"}], "optical_modes_by_where_symmetry_allows_them": {"Raman and infrared": "2T2"}, "mean_electronic_permittivity": 14.3}, "ground_state": {"method": "r²SCAN", "program": "dft", "energy_above_hull_meV_per_atom": 0, "magnetic_order": "none"}, "notes_on_the_results": {"notes": ["The line at 175 cm⁻¹ is 89% as strong as the strongest, so a small error could make them change places.", "With a least direct gap of only 1.32 eV in r²SCAN, the Raman strengths are rough, and in our test a gap of 1.2 eV gave ZnO the wrong strongest line. They grow fast as a gap narrows, so any error in the gap shows in them, and a laser of 2.33 eV that is near the real gap, or above it, gives other strengths, by resonance.", "Polar modes are given at their transverse frequencies, with only the Raman area that is scattered within about 15 cm⁻¹ of those. Their longitudinal and oblique waves scatter at other frequencies, up to 204 cm⁻¹, and are left out of the lines, the total and the shares."]}, "run_times": {"this_property": ["r²SCAN DFPT Γ-point phonons, permittivity and Born charges with their ground state (3 atoms, 7×7×7 k-mesh, further k-points of its own for the field's response): 20 s on 4 vCPUs (AMD EPYC).", "r²SCAN DFPT Raman tensors and χ⁽²⁾ with their ground state (3 atoms, 5×5×5 k-mesh, 8×8×8 k-mesh for the density and further k-points of its own for the field's response): 31 s on 16 vCPUs (AMD EPYC).", "Together these used 9.6 vCPU-minutes."]}}